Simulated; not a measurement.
{"formula": "SrRuIrAs2", "space_group": "I-4m2", "property": "Bader charges", "method": {"name": "r²SCAN, with Bader's analysis of the density", "program": "our DFT code", "known_error": "In our tests on over 100 crystals, our DFT code's and VASP's mean charges of an element differed by 0.01 e in the median, and by about 0.3 e at most, in perchlorates, where our DFT code's match a calculation with all the electrons."}, "notes": ["A Bader charge is not an oxidation state: in a salt it's usually smaller, and in an alloy it also counts how the atoms share the space.", "Our own script averages the atoms' charges, and gives any maximum of the density on a bond between two like atoms of a non-metal or metalloid to those atoms.", "Electrons between the atoms, as in an electride, count as an atom's unless the density has a maximum there.", "The values leave out spin–orbit coupling."], "structure": {"cell": {"a": 4.109, "c": 11.952}, "sites": [["Sr", "2a", 0, 0, 0], ["Ru", "2c", 0, 0.5, 0.25], ["Ir", "2d", 0, 0.5, 0.75], ["As", "4e", 0, 0, 0.3592]], "relaxed_in": "r²SCAN", "starting_structure": "a calculated one from the Open Quantum Materials Database"}, "values": {"mean_charges_e": {"Sr": 1.46, "Ru": -0.14, "Ir": -0.64, "As": -0.34}, "mean_basin_volumes_Å3": {"Sr": 19.2, "Ru": 18.0, "Ir": 21.1, "As": 21.3}}, "ground_state": {"method": "r²SCAN", "program": "our DFT code", "energy_above_hull_meV_per_atom": 0, "magnetic_order": "none"}, "run_times": {"this_property": ["Our DFT code, r²SCAN single point with Bader charges (5 atoms, 864 k-points): 21 s on 4 vCPUs (AMD EPYC)."]}}